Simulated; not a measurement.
{"formula": "HgGa4P4Se", "space_group": "R3m", "property": "doping limits", "method": {"name": "r²SCAN supercells of the charged native defects, at one k-point, corrected for their size, and set against HSE06's band edges", "program": "VASP 6.6.1, with our DFT code for the band edges and the permittivity, and pydefect 0.10.1 for the correction", "known_error": "Where two crystals' limits differed by 0.75 eV or more, the one with the lower value had reached the higher measured carrier density in 26 of 26 p-type pairs, mostly against three oxides, and 36 of 47 n-type ones, and in wide gaps the limits can be too hopeful by 0.7 eV or more."}, "notes": ["A limit is the Fermi level at which the first of these native defects costs nothing, and says nothing of whether a dopant dissolves or is shallow.", "The remaining notes are on the crystal's structure and ground state.", "With spin–orbit coupling a gap in r²SCAN is usually too narrow, so it needn't be nearer the real one than the gap without."], "caution": "Some of these results are doubtful; see the notes after them.", "values": {"host_band_gap_eV": 1.63, "p_type_limit_above_valence_band_eV": 0.53, "n_type_limit_below_conduction_band_eV": 0.64, "growth_for_these_limits": "the only one that competing phases leave"}, "structure": {"cell": {"a": 3.904, "c": 49.27}, "sites": [["Hg", "3a", 0, 0, 0], ["Ga", "3a", 0, 0, 0.1919], ["Ga", "3a", 0, 0, 0.398], ["Ga", "3a", 0, 0, 0.5885], ["Ga", "3a", 0, 0, 0.795], ["P", "3a", 0, 0, 0.0494], ["P", "3a", 0, 0, 0.2399], ["P", "3a", 0, 0, 0.4461], ["P", "3a", 0, 0, 0.843], ["Se", "3a", 0, 0, 0.6374]], "relaxed_in": "r²SCAN", "starting_structure": "a calculated one, made by putting other elements into a structure from the Materials Project or the Crystallography Open Database and relaxing it with the learned potential PET-OMat"}, "ground_state": {"method": "r²SCAN", "program": "our DFT code", "energy_above_hull_meV_per_atom": 29, "magnetic_order": "none"}, "notes_on_the_results": {"notes": ["The limits are from vacancies of Hg, Ga, P and Se; interstitial Hg, Ga, P and Se; the antisites Se on P, Se on Hg, Se on Ga, P on Hg, P on Ga, Hg on Se, Hg on P, Ga on Se, Ga on Hg, P on Se, Hg on Ga and Ga on P. Of the sites of Ga and P, only three each were calculated. Net charges are in brackets, with any spin. With its electrons paired, each is taken at its usual charges, or, if it has none, at growing charges of both signs, up to one that is too great for it, and beyond 4 only as far as its ions' full charges lead. Unpaired electrons are tried where one of those states has a level for them. A listed state needn't be the defect's stable one anywhere in the gap, and at a high charge may include carriers that the host traps beside it. The supercell has 70 atoms, and its images lie 10.3 Å apart. There, at one mean-value k-point, away from Γ, VASP relaxed 154 defect structures with PBEsol, and then, with r²SCAN, each defect's best at each charge that it held. A relaxation stops, often at its first step in the second functional, once it is predicted to gain under 4 meV more in the first or 8 meV in the second, and that gain is counted. One that runs out of steps may have up to 50 meV left. The size correction (after Kumagai and Oba) uses a static permittivity of 12.9 to 14.5 by axis.", "Aligned by the mean electrostatic potential, HSE06's valence-band top lies 0.26 eV below r²SCAN's, and its conduction-band bottom 0.20 eV above r²SCAN's, whose gap is 1.18 eV with the supercell's settings. These values leave out spin–orbit coupling, which narrows the ground state's gap by 0.11 eV. The chemical potentials are bounded by the crystal's competing phases, calculated in our DFT code with r²SCAN at 0 K. Any lower form of its own formula is ignored. These energies put the crystal 29 meV per atom above its competing phases of other formulas, which is within the functional's error, so it is taken as level with them, which narrows the chemical potentials' range or fixes them.", "p-type limit: 0.53 eV, counted from the valence-band top into the gap. With the Fermi level there, Ga on Hg (+) costs nothing. This is with chemical potentials, counted from the elements at 0 K, of 0.00 eV for Hg, −1.04 eV for Ga, −0.01 eV for P and −0.55 eV for Se, in equilibrium with elemental Hg, solid GaP from the Materials Project, solid HgP₂ (structure by analogy) and solid HgGa₂Se₄ from the Materials Project. The limit depends on how stable solid HgP₂ really is, for which only a predicted structure was used.", "In that growth, with the Fermi level at the valence-band top, the formation energies, in the order in which the donors would pin it, are −0.53 eV for Ga on Hg (+), −0.17 eV for Se on P (+), 0.04 eV for Hg on Se (2+), 0.46 eV for the Se vacancy (2+), 0.67 eV for P on Ga (2+), 1.02 eV for interstitial Ga (3+), 0.43 eV for Hg on Se (+, spin 1/2), 1.32 eV for P on Hg (3+), 1.93 eV for interstitial P (3+), 1.29 eV for interstitial Hg (2+), 2.08 eV for Hg on P (3+), 2.15 eV for Ga on Se (3+), 1.64 eV for interstitial P (2+, spin 1/2), 1.73 eV for interstitial Ga (2+, spin 1/2), 0.89 eV for P on Hg (+), 2.13 eV for Hg on P (2+, spin 1/2), 2.35 eV for Se on Hg (2+), 1.20 eV for Ga on Se (+), 1.21 eV for P on Ga (+, spin 1/2), 1.99 eV for the P vacancy (+), 2.24 eV for interstitial P (+), 2.45 eV for Hg on P (+), 2.60 eV for Se on Ga (+) and 2.64 eV for interstitial Ga (+). Where a defect costs more at a greater charge, by these energies it never takes that charge with the Fermi level in the gap. Ga on Hg (+) has 3 Se at 2.41 Å and 1 P at 2.47 Å, where Hg had 1 P at 2.43 Å and 3 Se at 2.68 Å, and lies 0.3 Å off the site.", "n-type limit: 0.64 eV, counted from the conduction-band bottom into the gap. With the Fermi level there, the Hg vacancy (2−) costs nothing. This is in the same growth.", "In that growth, with the Fermi level at the conduction-band bottom, the formation energies, in the order in which the acceptors would pin it, are −1.29 eV for the Hg vacancy (2−), −0.59 eV for Hg on Ga (−), −0.43 eV for P on Se (−), −0.43 eV for the Se vacancy (2−), −0.59 eV for the Ga vacancy (3−), −0.11 eV for the Se vacancy (−, spin 1/2), 0.39 eV for the Ga vacancy (2−, spin 1/2), 1.45 eV for the P vacancy (3−), 1.11 eV for Hg on Se (2−), 1.41 eV for Ga on P (2−), 1.58 eV for the P vacancy (2−, spin 1/2), 2.41 eV for Hg on P (3−), 1.63 eV for Ga on Se (2−, spin 1/2), 2.47 eV for Ga on Se (3−), 0.95 eV for Hg on Se (−, spin 1/2), 2.24 eV for Hg on P (2−, spin 1/2), 3.73 eV for interstitial P (3−), 1.29 eV for Ga on Se (−), 3.09 eV for interstitial Se (2−), 1.76 eV for the P vacancy (−), 1.81 eV for interstitial P (−), 2.20 eV for Ga on P (−, spin 1/2) and 2.35 eV for Hg on P (−). Where a defect costs more at a greater charge, by these energies it never takes that charge with the Fermi level in the gap. Around the Hg vacancy (2−), its nearest P (at first 2.43 Å away) moves about 0.2 Å inwards, and its 3 nearest Se (at first 2.68 Å away) move about 0.3 Å inwards.", "The Se vacancy (+), the P vacancy (3+), the P vacancy (2+), Se on Hg (4+), Se on Hg (+), Se on Hg (3+), Se on Ga (3+), Se on Ga (2+), P on Hg (2+), Hg on Se (4+), Hg on Se (3+), Hg on P (5+), Hg on P (4+), Ga on Se (5+), Ga on Se (2+) and Ga on Se (4+) are left out, since each doesn't hold that charge here, and takes electrons from the valence band or from distant atoms. Interstitial Se (−), interstitial P (2−), Hg on Se (4−), Hg on Se (3−) and Ga on Hg (−) are left out, since each doesn't hold that charge here, and gives electrons to the conduction band or to distant atoms. Whether a defect holds a charge was tested only in PBEsol or r²SCAN, so a state that is left out might be held with the Fermi level between r²SCAN's band edge and HSE06's. A hole or an electron in a wide orbital that is made of a band's own states is taken to move with that band's edge from r²SCAN to HSE06. The formation energies above include that change, which is 0.51 eV for Ga on Se (3+), 0.26 eV for the Ga vacancy (2−, spin 1/2), 0.40 eV for Hg on Se (2−), 0.20 eV for Hg on Se (−, spin 1/2), 0.80 eV for Ga on Se (3−) and 0.20 eV for Ga on Se (2−, spin 1/2).", "The remaining notes are on the crystal's structure and ground state.", "Without spin–orbit coupling, a narrow gap in r²SCAN of a compound of Sb, Te, Hg or Tl can be too wide as well as too narrow."]}, "run_times": {"this_property": ["Our DFT code, r²SCAN single point (10 atoms, 49 k-points): 11 s on 4 vCPUs (AMD EPYC).", "Our DFT code, HSE06 single point with band energies (10 atoms, 100 k-points, bands at 2 k-points): 40 min on 16 vCPUs (AMD EPYC).", "Our DFT code, r²SCAN single point with band energies (10 atoms, 121 k-points, bands at 4 k-points): 13 s on 4 vCPUs (AMD EPYC).", "Our DFT code, r²SCAN DFPT Γ-point phonons, permittivity and Born charges with their ground state (10 atoms, 128 k-points, 1,024-point k-mesh for the density and further k-points of its own for the field's response): 2.3 min on 16 vCPUs (AMD EPYC).", "pydefect, finite-size charge corrections, 203 runs: 2 to 3 s each on 4 vCPUs, summing to 7.3 min.", "Its runs, timed or not, include those on the perfect crystal, and any on an element, but not those behind its hull of competing phases."]}}